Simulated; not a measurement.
{"material": "PdSn₃ on O-terminated diamond(111)", "family": "contacts to diamond", "design": {"semiconductor": "diamond", "face": "(111)", "contact": "PdSn3", "termination": "O"}, "name": "PdSn₃ on O-terminated diamond(111)", "semiconductor": "diamond", "semiconductor_face": "(111)", "contact": "PdSn3", "contact_structure": "relaxed from COD 1536193", "contact_space_group": "Cmce", "spin": "none, so any magnetic order is left out", "terminating_element": "O", "segregated_element": null, "method": "Periodic cells of alternating semiconductor and contact, each with two interfaces and its own orientation of the contact, which takes the strain. The learned potential PET-MAD chose each cell's endings and arrangement. Our DFT code then relaxed all but the semiconductor's middle in r²SCAN (PAW, 480 eV). A barrier joins r²SCAN's Fermi level to the bulk's HSE06 band edges through the electrostatic potential in that middle, with spin–orbit coupling in the valence edge. It and the interface energy are means of the cell's two interfaces. The interface energy is against the bulk semiconductor and the strained contact, whose strain energy is the learned potential's, at the chemical potentials given, which are in the middle of any range that is left free, and against the pure element for any added atoms. That with no reservoir has each cell at the potentials that favour it least, of those that the two crystals allow. A relaxation has settled once its forces are under 0.12 eV/Å and the next step promises under 0.03 eV, or once they are under 0.35 eV/Å and two steps have gained under 0.03 eV.", "check_against_measurements": {"summary": "This method failed its comparison with measurements on such contacts. Against published hole barriers of 38 contacts on bare or terminated diamond, it was 0.62 eV off (root mean square), and 0.31 eV too high on average. The difference between two contacts or terminations was 0.66 eV off, which ties with the 0.67 eV of predicting none. Compounds and interface energies are unchecked. That comparison came before terminated faces were made to keep their order, and a rerun of most of those cases was no better. The calculated gap is 5.30 eV, against a measured 5.47 (as quoted by Baumann and Nemanich, Journal of Applied Physics 83, 2072, 1998). So these values are this method's, and aren't known to be a real contact's.", "properties": {}}, "notes": ["with one cell, the barrier is that of the arrangement found, and another search could give a different one", "the interface energy includes the added atoms' binding, against their own gas or crystal, so it can be negative", "every interface is clean and at 0 K; the search lets the outer 3 to 4 Å of each crystal mix, which for a reactive metal can take up most or all of the contact, as that may be only 11 Å thick", "the search is short and can miss the lowest arrangement, and the barriers have no image lowering or band bending", "the k-mesh is shifted to leave out the zone's centre, so states at a band's very edge aren't sampled; a negative barrier means that the Fermi level lies in the band, and its size is rough", "VASP supplied the band edges' small steps from the k-mesh to the true extrema, and the spin–orbit shift", "each face has one terminating atom for each of its outer atoms, and the search favoured arrangements that keep that layer on it under the contact"], "electron_barrier_eV": 4.18, "hole_barrier_eV": 1.12, "hse06_band_gap_eV": 5.3, "interface_energy_J_per_m2": -2.22, "interface_energy_with_no_reservoir_J_per_m2": -2.07, "values_are": "means over the cells", "cells_without_a_result": 0, "barrier_standard_error_eV": 0.52, "barrier_standard_error_is": "from the 0.52 eV by which such a contact's cells usually scatter", "chemical_potentials_against_the_elements_eV": {"C": 0.0, "Pd": -0.6, "Sn": -0.2}, "cells": [{"contact_face": "(001)", "contact_strains_percent": [3.7, -5.8], "area_angstrom2": 54.9, "formula": "C180O20Pd8Sn29", "electron_barrier_eV": 4.18, "hole_barrier_eV": 1.12, "interface_energy_J_per_m2": -2.22, "k_mesh": [4, 4, 1], "largest_force_eV_per_angstrom": 0.172, "relaxation_settled": true, "thickest_mixed_layer_angstrom": 0.0, "contact_atoms": 37, "contact_atoms_over_3.6_angstrom_from_the_semiconductors": 28, "structure_from_the_learned_potential": {"lattice_angstrom": [[-1.259, 6.541, 0.0], [-7.553, -4.361, 0.0], [3.088, 4.198, 36.731]], "species": ["Pd", "Pd", "Sn", "Sn", "Sn", "Sn", "Sn", "O", "O", "O", "O", "O", "O", "O", "O", "O", "O", "C", "C", "C", "C", "C", "C", "C", "C", "C", "C", "C", "C", "C", "C", "C", "C", "C", "C", "C", "C", "C", "C", "C", "C", "C", "C", "C", "C", "C", "C", "C", "C", "C", "C", "C", "C", "C", "C", "C", "C", "C", "C", "C", "C", "C", "C", "C", "C", "C", "C", "C", "C", "C", "C", "C", "C", "C", "C", "C", "C", "C", "C", "C", "C", "C", "C", "C", "C", "C", "C", "C", "C", "C", "C", "C", "C", "C", "C", "C", "C", "C", "C", "C", "C", "C", "C", "C", "C", "C", "C", "C", "C", "C", "C", "C", "C", "C", "C", "C", "C", "C", "C", "C", "C", "C", "C", "C", "C", "C", "C", "C", "C", "C", "C", "C", "C", "C", "C", "C", "C", "C", "C", "C", "C", "C", "C", "C", "C", "C", "C", "C", "C", "C", "C", "C", "C", "C", "C", "C", "C", "C", "C", "C", "C", "C", "C", "C", "C", "C", "C", "C", "C", "C", "C", "C", "C", "C", "C", "C", "C", "C", "C", "C", "C", "C", "C", "C", "C", "C", "C", "C", "C", "C", "C", "C", "C", "C", "C", "C", "C", "O", "O", "O", "O", "O", "O", "O", "O", "O", "O", "Sn", "Sn", "Sn", "Sn", "Sn", "Sn", "Pd", "Pd", "Sn", "Sn", "Sn", "Sn", "Sn", "Sn", "Pd", "Pd", "Sn", "Sn", "Sn", "Sn", "Sn", "Sn", "Pd", "Pd", "Sn", "Sn", "Sn", "Sn", "Sn", "Sn"], "cartesian_positions_angstrom": [[-3.595, 0.051, -13.324], [-6.508, -0.528, -13.138], [-1.879, -0.099, -11.267], [-3.921, 3.437, -11.293], [-0.96, 3.888, -11.254], [-6.151, -2.575, -11.232], [-5.09, 0.411, -11.151], [-2.57, -1.474, -9.911], [-4.983, -1.414, -9.939], [-2.466, 2.907, -9.923], [-1.37, 5.205, -9.864], [-5.159, 2.82, -9.896], [-7.455, -1.497, -9.876], [-3.629, 0.765, -9.873], [-6.472, 0.702, -9.833], [-1.157, 0.902, -9.808], [-7.58, 2.733, -9.792], [-2.503, 2.909, -8.51], [-2.524, -1.453, -8.499], [-5.049, 2.886, -8.506], [-1.269, 5.107, -8.487], [-5.034, -1.448, -8.505], [-7.536, -1.459, -8.473], [-6.317, 0.718, -8.469], [-3.753, 0.734, -8.479], [-1.244, 0.746, -8.46], [-7.554, 2.893, -8.452], [-3.777, 3.629, -8.003], [-1.252, 3.641, -7.983], [-1.265, -0.724, -7.962], [-3.776, -0.724, -7.973], [-5.039, 1.442, -7.972], [-6.291, 3.633, -7.97], [-6.291, -0.731, -7.952], [-2.51, 1.46, -7.948], [-7.556, 1.451, -7.92], [-7.545, -2.901, -7.928], [-3.778, 3.63, -6.444], [-1.267, -0.727, -6.425], [-3.78, -0.728, -6.426], [-1.256, 3.64, -6.432], [-5.035, 1.451, -6.432], [-2.517, 1.459, -6.418], [-5.034, -2.908, -6.428], [-6.292, -0.736, -6.418], [-7.56, 1.449, -6.406], [-7.553, -2.902, -6.408], [-3.776, -2.184, -5.915], [-2.522, 0.0, -5.908], [-2.52, 4.358, -5.917], [-3.778, 2.181, -5.906], [-6.293, 2.177, -5.905], [-1.263, 6.541, -5.895], [-7.551, -0.004, -5.905], [-5.038, -0.001, -5.907], [-1.262, 2.191, -5.9], [-6.289, -2.184, -5.893], [-5.04, 4.364, -4.369], [-3.781, 2.181, -4.365], [-2.522, 0.001, -4.367], [-2.521, 4.362, -4.372], [-1.26, 2.185, -4.363], [-7.554, -0.006, -4.367], [-5.036, 0.0, -4.364], [-8.82, 2.178, -4.36], [-6.296, 2.18, -4.368], [-6.291, -2.184, -4.359], [-5.038, -1.451, -3.848], [-6.297, 0.727, -3.853], [-2.521, -1.453, -3.852], [-3.779, 0.728, -3.853], [-5.039, 2.907, -3.855], [-1.263, 0.729, -3.852], [-2.523, 2.908, -3.856], [-6.297, -3.639, -3.853], [-7.552, -1.457, -3.847], [-1.26, 5.084, -3.851], [-5.036, -1.454, -2.313], [-6.294, 0.727, -2.313], [-2.518, -1.454, -2.313], [-3.777, 0.727, -2.313], [-5.036, 2.907, -2.313], [-1.259, 0.727, -2.313], [-2.518, 2.907, -2.313], [-6.294, -3.634, -2.313], [-7.553, -1.454, -2.313], [-1.259, 5.088, -2.313], [-3.777, -0.727, -1.799], [-5.036, 1.454, -1.799], [-1.259, -0.727, -1.799], [-2.518, 1.454, -1.799], [-3.777, 3.634, -1.799], [-7.553, -2.907, -1.799], [-1.259, 3.634, -1.799], [-5.036, -2.907, -1.799], [-6.294, -0.727, -1.799], [-7.553, 1.454, -1.799], [-3.777, -0.727, -0.257], [-5.036, 1.454, -0.257], [-1.259, -0.727, -0.257], [-2.518, 1.454, -0.257], [-3.777, 3.634, -0.257], [-7.553, -2.907, -0.257], [-1.259, 3.634, -0.257], [-5.036, -2.907, -0.257], [-6.294, -0.727, -0.257], [-7.553, 1.454, -0.257], [-2.518, 0.0, 0.257], [-3.777, 2.18, 0.257], [-7.553, -4.361, 0.257], [-1.259, 2.18, 0.257], [-2.518, 4.361, 0.257], [-6.294, -2.18, 0.257], [-7.553, 0.0, 0.257], [-3.777, -2.18, 0.257], [-5.036, 0.0, 0.257], [-6.294, 2.18, 0.257], [-2.518, 0.0, 1.799], [-3.777, 2.18, 1.799], [-7.553, -4.361, 1.799], [-1.259, 2.18, 1.799], [-2.518, 4.361, 1.799], [-6.294, -2.18, 1.799], [-7.553, 0.0, 1.799], [-3.777, -2.18, 1.799], [-5.036, 0.0, 1.799], [-6.294, 2.18, 1.799], [-1.259, 0.727, 2.313], [-2.518, 2.907, 2.313], [-6.294, -3.634, 2.313], [-7.553, -1.454, 2.313], [-1.259, 5.088, 2.313], [-5.036, -1.454, 2.313], [-6.294, 0.727, 2.313], [-2.518, -1.454, 2.313], [-3.777, 0.727, 2.313], [-5.036, 2.907, 2.313], [-1.256, 0.727, 3.852], [-2.52, 2.906, 3.851], [-6.295, -3.633, 3.852], [-7.556, -1.453, 3.852], [-1.262, 5.088, 3.852], [-5.034, -1.456, 3.854], [-6.299, 0.726, 3.852], [-2.519, -1.455, 3.852], [-3.779, 0.729, 3.854], [-5.037, 2.906, 3.852], [-7.557, 1.453, 4.363], [-3.778, 3.632, 4.365], [-1.262, 3.634, 4.366], [-5.041, 1.452, 4.365], [-3.776, -0.725, 4.366], [-7.551, -2.906, 4.366], [-1.261, -0.725, 4.367], [-6.295, -0.73, 4.366], [-2.516, 1.451, 4.362], [-6.294, 3.632, 4.37], [-7.557, 1.452, 5.898], [-1.266, 3.638, 5.904], [-5.039, 1.453, 5.902], [-7.549, -2.907, 5.902], [-3.782, 3.628, 5.901], [-2.518, 5.817, 5.907], [-2.518, 1.45, 5.901], [-3.778, -0.723, 5.907], [-6.295, -0.724, 5.906], [-6.293, 3.634, 5.91], [0.002, 0.001, 6.422], [-1.256, 2.179, 6.413], [-6.301, 2.176, 6.418], [-2.53, 4.362, 6.42], [-5.038, 0.002, 6.427], [-3.78, 2.175, 6.42], [-7.558, 0.001, 6.421], [-2.518, 0.0, 6.434], [-5.033, 4.365, 6.418], [-6.292, -2.178, 6.429], [-7.555, -4.363, 7.953], [-1.251, 2.18, 7.937], [-6.3, 2.177, 7.95], [-3.784, 2.182, 7.948], [-5.037, 0.009, 7.959], [-2.522, 4.354, 7.951], [-7.557, -0.002, 7.954], [-5.038, 4.363, 7.95], [-2.515, 0.003, 7.984], [-6.286, -2.181, 7.976], [-2.512, 2.888, 8.461], [-7.553, 2.898, 8.47], [-2.518, -1.459, 8.472], [-5.05, 2.905, 8.478], [-7.551, -1.447, 8.488], [-1.245, 0.733, 8.494], [-1.272, 5.079, 8.485], [-6.301, 0.719, 8.494], [-3.782, 0.742, 8.496], [-5.025, -1.444, 8.497], [-2.419, 2.807, 9.816], [-5.165, 2.873, 9.841], [-7.629, -1.374, 9.857], [-1.398, 5.047, 9.85], [-1.119, 0.764, 9.869], [-6.224, 0.648, 9.864], [-7.555, 2.871, 9.878], [-4.909, -1.404, 9.867], [-3.878, 0.817, 9.873], [-3.774, 5.092, 9.889], [-3.763, 3.413, 11.088], [-2.521, 0.215, 11.12], [-6.29, -2.05, 11.125], [-7.591, 1.223, 11.161], [-1.282, 2.776, 12.913], [-4.083, -1.817, 13.252], [-6.938, -3.64, 13.304], [-2.524, 0.46, 13.752], [-6.528, -1.297, 15.035], [-1.956, 5.093, 14.638], [-4.369, 2.34, 14.805], [-3.641, -0.832, 16.117], [-1.589, 1.797, 16.048], [-7.088, 2.157, 15.844], [-7.981, -0.148, 17.13], [-3.286, 3.731, 17.104], [-4.181, 1.388, 18.202], [-1.008, -0.387, 18.058], [-6.176, -2.146, 18.077], [-6.85, 1.075, 19.354], [-1.599, 2.922, 19.365], [-3.528, -1.97, 19.397], [-7.346, -3.457, 20.178], [-2.63, 0.472, 20.35], [-6.326, -1.129, 21.494], [-2.205, 5.03, 21.427], [-4.364, 2.328, 21.433], [-3.685, -0.634, 22.912], [-1.33, 1.683, 22.702], [-7.135, 2.239, 22.43]]}, "structure_relaxed_in_r2scan": {"lattice_angstrom": [[-1.259, 6.541, 0.0], [-7.553, -4.361, 0.0], [3.191, 4.209, 36.833]], "species": ["Pd", "Pd", "Sn", "Sn", "Sn", "Sn", "Sn", "O", "O", "O", "O", "O", "O", "O", "O", "O", "O", "C", "C", "C", "C", "C", "C", "C", "C", "C", "C", "C", "C", "C", "C", "C", "C", "C", "C", "C", "C", "C", "C", "C", "C", "C", "C", "C", "C", "C", "C", "C", "C", "C", "C", "C", "C", "C", "C", "C", "C", "C", "C", "C", "C", "C", "C", "C", "C", "C", "C", "C", "C", "C", "C", "C", "C", "C", "C", "C", "C", "C", "C", "C", "C", "C", "C", "C", "C", "C", "C", "C", "C", "C", "C", "C", "C", "C", "C", "C", "C", "C", "C", "C", "C", "C", "C", "C", "C", "C", "C", "C", "C", "C", "C", "C", "C", "C", "C", "C", "C", "C", "C", "C", "C", "C", "C", "C", "C", "C", "C", "C", "C", "C", "C", "C", "C", "C", "C", "C", "C", "C", "C", "C", "C", "C", "C", "C", "C", "C", "C", "C", "C", "C", "C", "C", "C", "C", "C", "C", "C", "C", "C", "C", "C", "C", "C", "C", "C", "C", "C", "C", "C", "C", "C", "C", "C", "C", "C", "C", "C", "C", "C", "C", "C", "C", "C", "C", "C", "C", "C", "C", "C", "C", "C", "C", "C", "C", "C", "C", "C", "O", "O", "O", "O", "O", "O", "O", "O", "O", "O", "Sn", "Sn", "Sn", "Sn", "Sn", "Sn", "Pd", "Pd", "Sn", "Sn", "Sn", "Sn", "Sn", "Sn", "Pd", "Pd", "Sn", "Sn", "Sn", "Sn", "Sn", "Sn", "Pd", "Pd", "Sn", "Sn", "Sn", "Sn", "Sn", "Sn"], "cartesian_positions_angstrom": [[-3.603, -0.008, -13.335], [-6.533, -0.463, -13.161], [-1.794, -0.14, -11.32], [-3.931, 3.446, -11.266], [-0.949, 3.894, -11.253], [-6.216, -2.59, -11.258], [-5.068, 0.351, -11.141], [-2.561, -1.465, -9.912], [-4.997, -1.446, -9.949], [-2.459, 2.918, -9.926], [-1.361, 5.202, -9.859], [-5.166, 2.802, -9.888], [-7.468, -1.493, -9.87], [-3.635, 0.778, -9.87], [-6.45, 0.702, -9.833], [-1.164, 0.892, -9.818], [-7.58, 2.736, -9.794], [-2.505, 2.905, -8.518], [-2.517, -1.46, -8.504], [-5.047, 2.883, -8.51], [-1.268, 5.094, -8.49], [-5.032, -1.459, -8.519], [-7.538, -1.47, -8.475], [-6.309, 0.713, -8.475], [-3.753, 0.727, -8.488], [-1.242, 0.736, -8.476], [-7.552, 2.882, -8.459], [-3.779, 3.628, -7.999], [-1.257, 3.634, -7.984], [-1.264, -0.723, -7.967], [-3.776, -0.729, -7.985], [-5.036, 1.448, -7.97], [-6.292, 3.635, -7.974], [-6.29, -0.733, -7.96], [-2.513, 1.462, -7.957], [-7.558, 1.448, -7.928], [-7.548, -2.906, -7.929], [-3.777, 3.632, -6.441], [-1.265, -0.727, -6.427], [-3.777, -0.73, -6.434], [-1.258, 3.632, -6.432], [-5.034, 1.448, -6.428], [-2.516, 1.459, -6.423], [-5.034, -2.904, -6.43], [-6.29, -0.733, -6.422], [-7.557, 1.447, -6.41], [-7.55, -2.908, -6.408], [-3.775, -2.181, -5.917], [-2.519, 0.001, -5.912], [-2.52, 4.36, -5.915], [-3.777, 2.183, -5.913], [-6.293, 2.181, -5.911], [-1.263, 6.539, -5.898], [-7.553, -0.005, -5.905], [-5.034, -0.003, -5.91], [-1.258, 2.182, -5.902], [-6.291, -2.18, -5.9], [-5.034, 4.36, -4.372], [-3.777, 2.181, -4.372], [-2.52, -0.001, -4.371], [-2.519, 4.358, -4.37], [-1.26, 2.182, -4.365], [-7.554, -0.003, -4.366], [-5.034, -0.001, -4.369], [-8.814, 2.179, -4.363], [-6.292, 2.182, -4.371], [-6.292, -2.181, -4.365], [-5.034, -1.454, -3.854], [-6.294, 0.727, -3.856], [-2.518, -1.454, -3.856], [-3.777, 0.727, -3.856], [-5.034, 2.907, -3.855], [-1.261, 0.726, -3.854], [-2.519, 2.906, -3.854], [-6.293, -3.634, -3.853], [-7.553, -1.454, -3.852], [-1.261, 5.086, -3.854], [-5.036, -1.454, -2.313], [-6.294, 0.727, -2.313], [-2.518, -1.454, -2.313], [-3.777, 0.727, -2.313], [-5.036, 2.907, -2.313], [-1.259, 0.727, -2.313], [-2.518, 2.907, -2.313], [-6.294, -3.634, -2.313], [-7.553, -1.454, -2.313], [-1.259, 5.088, -2.313], [-3.777, -0.727, -1.799], [-5.036, 1.454, -1.799], [-1.259, -0.727, -1.799], [-2.518, 1.454, -1.799], [-3.777, 3.634, -1.799], [-7.553, -2.907, -1.799], [-1.259, 3.634, -1.799], [-5.036, -2.907, -1.799], [-6.294, -0.727, -1.799], [-7.553, 1.454, -1.799], [-3.777, -0.727, -0.257], [-5.036, 1.454, -0.257], [-1.259, -0.727, -0.257], [-2.518, 1.454, -0.257], [-3.777, 3.634, -0.257], [-7.553, -2.907, -0.257], [-1.259, 3.634, -0.257], [-5.036, -2.907, -0.257], [-6.294, -0.727, -0.257], [-7.553, 1.454, -0.257], [-2.518, 0.0, 0.257], [-3.777, 2.18, 0.257], [-7.553, -4.361, 0.257], [-1.259, 2.18, 0.257], [-2.518, 4.361, 0.257], [-6.294, -2.18, 0.257], [-7.553, 0.0, 0.257], [-3.777, -2.18, 0.257], [-5.036, 0.0, 0.257], [-6.294, 2.18, 0.257], [-2.518, 0.0, 1.799], [-3.777, 2.18, 1.799], [-7.553, -4.361, 1.799], [-1.259, 2.18, 1.799], [-2.518, 4.361, 1.799], [-6.294, -2.18, 1.799], [-7.553, 0.0, 1.799], [-3.777, -2.18, 1.799], [-5.036, 0.0, 1.799], [-6.294, 2.18, 1.799], [-1.259, 0.727, 2.313], [-2.518, 2.907, 2.313], [-6.294, -3.634, 2.313], [-7.553, -1.454, 2.313], [-1.259, 5.088, 2.313], [-5.036, -1.454, 2.313], [-6.294, 0.727, 2.313], [-2.518, -1.454, 2.313], [-3.777, 0.727, 2.313], [-5.036, 2.907, 2.313], [-1.262, 0.729, 3.854], [-2.52, 2.909, 3.853], [-6.295, -3.633, 3.854], [-7.554, -1.454, 3.855], [-1.262, 5.087, 3.854], [-5.036, -1.453, 3.855], [-6.296, 0.728, 3.855], [-2.517, -1.453, 3.854], [-3.776, 0.727, 3.854], [-5.037, 2.907, 3.854], [-7.556, 1.454, 4.368], [-3.779, 3.635, 4.367], [-1.261, 3.635, 4.367], [-5.036, 1.453, 4.367], [-3.776, -0.726, 4.368], [-7.554, -2.908, 4.37], [-1.26, -0.723, 4.369], [-6.295, -0.727, 4.368], [-2.519, 1.456, 4.369], [-6.294, 3.635, 4.37], [-7.554, 1.451, 5.905], [-1.26, 3.638, 5.906], [-5.038, 1.454, 5.906], [-7.554, -2.907, 5.909], [-3.779, 3.635, 5.904], [-2.519, 5.817, 5.91], [-2.518, 1.455, 5.908], [-3.779, -0.725, 5.909], [-6.294, -0.727, 5.91], [-6.295, 3.635, 5.912], [0.002, -0.0, 6.424], [-1.257, 2.186, 6.422], [-6.298, 2.179, 6.427], [-2.522, 4.363, 6.424], [-5.036, 0.003, 6.43], [-3.78, 2.184, 6.422], [-7.554, 0.002, 6.428], [-2.52, 0.004, 6.431], [-5.034, 4.364, 6.426], [-6.295, -2.179, 6.436], [-7.552, -4.362, 7.957], [-1.26, 2.177, 7.948], [-6.296, 2.178, 7.962], [-3.779, 2.184, 7.952], [-5.036, 0.001, 7.961], [-2.522, 4.359, 7.959], [-7.561, 0.002, 7.961], [-5.032, 4.365, 7.962], [-2.518, 0.006, 7.978], [-6.294, -2.182, 7.982], [-2.513, 2.904, 8.491], [-7.555, 2.904, 8.493], [-2.518, -1.44, 8.489], [-5.046, 2.914, 8.501], [-7.559, -1.437, 8.503], [-1.246, 0.738, 8.505], [-1.275, 5.091, 8.51], [-6.296, 0.725, 8.51], [-3.785, 0.75, 8.506], [-5.029, -1.444, 8.509], [-2.45, 2.825, 9.844], [-5.152, 2.884, 9.854], [-7.625, -1.377, 9.858], [-1.389, 5.053, 9.863], [-1.125, 0.777, 9.866], [-6.231, 0.654, 9.866], [-7.553, 2.875, 9.89], [-4.936, -1.42, 9.867], [-3.876, 0.811, 9.867], [-3.777, 5.117, 9.895], [-3.783, 3.476, 11.14], [-2.508, 0.25, 11.143], [-6.298, -2.062, 11.16], [-7.592, 1.214, 11.203], [-1.22, 2.848, 12.989], [-4.148, -1.664, 13.33], [-7.032, -3.68, 13.407], [-2.584, 0.603, 13.764], [-6.512, -1.028, 15.013], [-2.168, 5.126, 14.589], [-4.35, 2.479, 14.897], [-3.595, -0.737, 16.231], [-1.454, 1.829, 16.06], [-7.119, 1.963, 15.808], [-7.726, -0.406, 17.371], [-3.12, 3.81, 17.051], [-4.011, 1.512, 18.365], [-0.694, -0.448, 17.925], [-5.981, -2.395, 18.09], [-6.698, 0.882, 19.549], [-1.404, 2.815, 19.519], [-3.352, -1.864, 19.372], [-7.261, -3.634, 20.167], [-2.564, 0.499, 20.624], [-6.298, -1.416, 21.701], [-2.135, 4.966, 21.495], [-4.288, 2.416, 21.514], [-3.686, -0.648, 22.976], [-1.279, 1.609, 22.932], [-7.058, 2.114, 22.44]]}}], "notes_on_the_results": {"notes": ["the search could add or remove atoms at the chemical potentials given, as if from a reservoir, and the interface energy includes what that gained; had the two crystals been their only source, with pure elements left over, the same cells would give −2.07 J/m², or less if those elements reacted in turn"]}, "run_times": ["structure search with the learned potential PET-MAD (237 atoms): 1,198 s on 16 vCPUs (Intel Xeon).", "r²SCAN relaxation in our DFT code (237 atoms): 456 s on 16 vCPUs (AMD EPYC).", "r²SCAN single point in our DFT code (237 atoms): 921 s on 16 vCPUs (AMD EPYC)."]}